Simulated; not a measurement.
{"material": "amorphous Si₈₁La₁₉ oxide", "family": "silicate, aluminate and oxynitride glasses", "design": {"Al": 0, "Mg": 0, "Sr": 0, "La": 19, "Y": 0, "Sc": 0, "Ta": 0, "Ti": 0, "nitrogen": 0}, "nominal_atomic_percent": {"Si": 27.88, "La": 6.54, "O": 65.58}, "method": "A learned potential (a NEP fitted to r²SCAN) cooled 16 melts of about 398 atoms from 4010 K at 7 K/ps in LAMMPS. Anions were kept from pairing in the melts, and any percentage of N in the name is of the anions. The densities and neighbours are the potential's, at 300 K, over the 16 that stayed amorphous. The mean coordination counts the anions around a cation, which lie within 3.2 Å of La and 2.1 Å of Si. The neighbours are counted in the same way. The rest are means over small cells, which the potential quenched faster. r²SCAN in the DFT code relaxed the atoms without spin, in a cell whose volume the potential had set, and HSE06 was run on the result. A gap lies between a cell's highest filled and lowest empty levels at Γ, so tail and defect states count. The formation energy is from the elements' crystals and O₂ and N₂ molecules, with no correction. The quench is many orders of magnitude faster than any real melt's, and the glass has no hydrogen or pores, so a deposited film may be denser or lighter. This composition may crystallise or unmix when it is really melted.", "check_against_measurements": {"summary": "This method's density was compared with 56 measurements on bulk silicate, aluminate and oxynitride glasses, of which 23 were new after the potential's last refit. It was 4% low on average and 11% low at worst, in the only glass with Ta, and a change between two glasses was off by 3.7% (root mean square). Only one glass had Ti, and every one with nitrogen also had Mg, Sr, Sc, Y or La. The number density is the same quantity over the known mean mass, so it has the same errors. No deposited film was compared, and nor was any gap, formation energy or coordination number.", "properties": {"density": {"bar": "met", "least_change_taken_as_resolved": "8%"}, "number density": {"bar": "met", "least_change_taken_as_resolved": "8%"}}}, "density_g_per_cm3": {"mean": 2.991, "standard_error": 0.01}, "atoms_per_nm3": {"mean": 65.748, "standard_error": 0.213}, "mean_coordination": {"mean": 4.47, "standard_error": 0.009}, "formation_energy_ev_per_atom": {"mean": -3.066, "standard_error": 0.016}, "r2scan_gap_ev": {"mean": 4.492, "standard_error": 0.116}, "hse06_gap_ev": {"mean": 5.842, "standard_error": 0.071}, "each_glass_density_g_per_cm3": [3.001, 3.034, 3.036, 2.977, 2.995, 3.056, 2.93, 2.976, 2.971, 2.984, 2.984, 3.034, 3.024, 2.962, 2.917, 2.975], "neighbours": {"La": {"O": {"number": 6.474, "distance_angstrom": 2.555}}, "Si": {"O": {"number": 4.001, "distance_angstrom": 1.628}}}, "small_cells": {"asked": 6, "relaxed": 6, "with_hse06": 6, "whose_relaxation_ended_early": 0, "with_crystalline_order": 0}, "run_times": ["a learned potential's quench at 7 K/ps in LAMMPS, 4 melts to a run, 4 runs (398 to 401 atoms): 3,164 to 3,946 s each on 4 vCPUs (AMD EPYC, Intel Xeon).", "a learned potential's quench of 6 small cells in LAMMPS (81 atoms): 206 s on 4 vCPUs (AMD EPYC).", "r²SCAN relaxation, 6 runs (79 to 81 atoms): 27 to 114 s each on 16 vCPUs (AMD EPYC, Intel Xeon).", "r²SCAN single point, 6 runs (79 to 81 atoms): 8 to 16 s each on 16 vCPUs (AMD EPYC, Intel Xeon).", "HSE06 single point, 6 runs (79 to 81 atoms): 15 to 41 s each on 16 vCPUs (AMD EPYC, Intel Xeon)."]}